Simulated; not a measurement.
{"formula": "Yb4Rh7Sb6", "space_group": "Im-3m", "property": "Bader charges", "method": {"name": "r²SCAN, with Bader's analysis of the density", "program": "our DFT code", "known_error": "In our tests on over 100 crystals, our DFT code's and VASP's mean charges of an element differed by 0.01 e in the median, and by about 0.3 e at most, in perchlorates, where our DFT code's match a calculation with all the electrons."}, "notes": ["Sites are numbered by element in the order of the structure's list, and are given only where an element's atoms differ by 0.05 e or more.", "A Bader charge is not an oxidation state: in a salt it's usually smaller, and in an alloy it also counts how the atoms share the space.", "Our own script averages the atoms' charges, and gives any maximum of the density on a bond between two like atoms of a non-metal or metalloid to those atoms.", "Electrons between the atoms, as in an electride, count as an atom's unless the density has a maximum there.", "The values leave out spin–orbit coupling.", "The remaining notes are on the crystal's structure and ground state.", "r²SCAN binds trivalent Yb too weakly, by about 0.6 eV for each Yb atom beyond its usual error, and divalent YbCl₂ by 0.4, in our tests against measurement.", "r²SCAN puts ytterbium's filled 4f states too high, which often closes a gap, and then makes its magnetic order unreliable."], "caution": "The crystal's structure or ground state is in some doubt; see the notes after the results.", "values": {"mean_charges_e": {"Yb": 1.47, "Rh": -0.71, "Sb": -0.15}, "charges_of_unlike_sites_e": {"Rh1": -0.56, "Rh2": -0.73}, "mean_basin_volumes_Å3": {"Yb": 14.9, "Rh": 19.5, "Sb": 22.5}}, "structure": {"cell": {"a": 8.719}, "sites": [["Yb", "8c", 0.25, 0.25, 0.25], ["Rh", "2a", 0, 0, 0], ["Rh", "12d", 0.25, 0, 0.5], ["Sb", "12e", 0.3183, 0, 0]], "relaxed_in": "r²SCAN", "starting_structure": "a measured one from the Crystallography Open Database"}, "ground_state": {"method": "r²SCAN", "program": "our DFT code", "energy_above_hull_meV_per_atom": 0, "magnetic_order": "ferromagnetic", "kind_of_order_is_decided_in_this_method": false}, "notes_on_the_results": {"notes": ["The remaining notes are on the crystal's structure and ground state.", "The magnetic order is undecided, since the lowest states are too close to rank with confidence. DFT often gives a metal weak moments that the real one lacks, so this one's may not be real.", "Spin–orbit coupling takes the ground state's density of states at the Fermi level from 1.44 to 2.20 per eV per atom. So large a change may come from a sharp peak, and is then unreliable.", "Its moment on Yb probably comes from its 4f states lying too high, since divalent Yb has none."]}, "run_times": {"this_property": ["Our DFT code, r²SCAN single point with Bader charges (17 atoms, 7×7×7 k-mesh, spin-polarised): 78 s on 16 vCPUs (AMD EPYC)."]}}